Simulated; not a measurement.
{"formula": "SrInAl", "space_group": "Ima2", "property": "optical response and colour of a metal", "method": {"name": "r²SCAN", "program": "dft", "known_error": "In our tests on 21 metals, its reflectance near 633 nm missed the measured one by 4 percentage points in the median, but by 19 to 28 in copper, TiN and AuAl₂, and in an earlier test by 38 in VN."}, "notes": ["The spectrum is that of independent particles, without local fields or spin–orbit coupling. The free electrons' damping isn't calculated, but taken as 0.1 eV. The transitions between bands are smeared by 0.1 eV, and their lifetimes, which would smooth peaks and dips, are left out.", "A reflectance is a flat surface's at normal incidence, and the colour is that of its mirror reflection in daylight. They and ε are means over polarisations. The film is free-standing and has that mean ε, and the sunlight is AM1.5G. The sphere is far smaller than the wavelength, and a value for a range is a mean over photon energy.", "The lowest plasmon is taken as the first energy at which ε₁ rises through zero with an ε₂ under 2, or under 5 if that zero is sharp. The strongest peak of energy loss can lie far higher. Over 8 eV ε₁ often grazes zero, so the plasmon can be many eV wide, and another zero could have counted. Its energy hasn't been tested against measurement."], "caution": "The crystal's structure or ground state is in some doubt; see the notes after the results.", "structure": {"cell": {"a": 4.959, "b": 8.227, "c": 8.067}, "sites": [["Sr", "4b", 0.25, 0.2036, 0], ["In", "4b", 0.25, 0.5982, 0.1881], ["Al", "4b", 0.25, 0.5801, 0.8186]], "relaxed_in": "r²SCAN", "starting_structure": "a calculated one from the Alexandria database"}, "values": {"unscreened_plasma_energy_of_free_electrons_eV": 2.62, "least_unscreened_plasma_energy_over_polarisations_eV": 2.15, "polarisation_of_plasmon_and_onset": "along a", "lowest_plasmon_eV": 11.45, "interband_onset_eV": null, "reflectance_percent": {"450 nm": 61, "550 nm": 63, "633 nm": 57, "650 nm": 57}, "permittivity_at_633_nm": {"ε1": 7.2, "ε2": 30}, "interband_ε2": {"0.5 eV": 23, "0.75 eV": 26, "1 eV": 30, "1.25 eV": 27, "1.5 eV": 26, "2 eV": 31, "3 eV": 17, "5 eV": 3.5}, "colour_CIELAB": {"L*": 83, "a*": -3, "b*": 0, "C*": 3}, "sunlight_absorbed_by_an_opaque_piece_percent": 42, "daylight_through_a_10_nm_film_percent": 14, "width_of_hyperbolic_range_eV": 0.0, "absorption_of_a_small_sphere_in_water_um2_per_um3": {"400 to 700 nm": 11, "700 to 1350 nm": 3.9}, "mean_interband_ε2_from_800_to_2500_nm": 27}, "ground_state": {"method": "r²SCAN", "program": "dft", "energy_above_hull_meV_per_atom": 21, "magnetic_order": "none"}, "notes_on_the_results": {"notes": ["The free electrons' plasma energy is 2.62 eV (3.2 along a, 2.4 along b and 2.1 along c). The plasmon is given for light polarised along a, where the crystal conducts best. That polarisation's ε₁ first rises through zero at 0.59 eV, but with an ε₂ of 38 that is too damped to count as a plasmon. The lowest zero that is sharp, or has little loss, is the plasmon at 11.45 eV.", "Up to 8 eV, the mean ε₂ of the transitions between bands has local peaks of 30 at 1.0 eV and 33 at 2.1 eV. For light polarised along a, the ε₂ of the transitions between bands is already over 1 at 0.3 eV, the lowest energy that is looked at, so no onset is given. A clear window, in which it stays under 1 just above the plasmon, is looked for only where the plasmon lies under 5 eV.", "At 633 nm, depending on the polarisation, it reflects 55% along a, 59% along b and 57% along c, a contrast of 4 points.", "The absorption of a small sphere of it in water has no strong, clear peak between 0.5 and 5 eV, but rises to 150 μm² per μm³ by 5 eV. The sphere's plasmon needs ε₁ near −3.5 and a small ε₂.", "From 0.34 eV to 0.58 eV, ε₁ is negative for one polarisation and positive for another, and that is the widest of several such stretches. But to count as hyperbolic it has to be larger in size than ε₂ in both, and no such range is 0.05 eV wide. Within that stretch it comes nearest at 0.40 eV, where ε is −20 + 54i along a, 9.7 + 30i along b and 7.0 + 16i along c.", "The remaining notes are on the crystal's structure and ground state.", "Another structure of this formula, one from the Materials Project in space group C2/m, lies 6 meV per atom below the crystal."]}, "run_times": {"this_property": ["r²SCAN single point with independent-particle optics (6 atoms, 360 k-points, 83 bands, k·p interpolation between the k-points): 78 s on 4 vCPUs (Intel Xeon)."]}}